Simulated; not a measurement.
{"formula": "TlIrF6", "space_group": "R-3m", "property": "effective masses", "method": {"name": "r²SCAN without spin–orbit coupling or phonons, as the bare bands' conductivity masses, averaged over each edge's carriers at 300 K", "program": "The DFT code and BoltzTraP2 26.3.1"}, "notes": ["A carrier's mass is the harmonic mean over directions.", "The distance to the next band is the least at one k-point, among the states within 0.1 eV of the edge.", "The masses are averaged over magnetic domains.", "Spin–orbit coupling on its heavy atoms can change the masses markedly.", "The moments are held in their order, which a real crystal may have lost at 300 K. Another order, even of nearly the same energy, can halve or double a heavy mass.", "The remaining notes are on the crystal's structure and ground state.", "The ground state's two gaps alone don't show whether spin–orbit coupling has inverted the bands.", "The magnetic orders were compared without spin–orbit coupling, which is strong on Ir, and can change which is lowest.", "r²SCAN can choose the wrong magnetic order, or give one to a crystal that really has none."], "caution": "Some of these results are doubtful; see the notes after them.", "values": {"electron_mass_mₑ": 11, "electron_masses_by_direction_mₑ": {"in the ab plane": 23, "along c": 5.5}, "electron_density_of_states_mass_mₑ": 9.6, "effective_density_of_conduction_states_at_300_K_per_cm3": 7.4e+20, "distance_to_the_next_conduction_band_of_its_spin_eV": 0.0, "hole_mass_mₑ": 4.6, "hole_masses_by_direction_mₑ": {"in the ab plane": 5.8, "along c": 3.3}, "hole_density_of_states_mass_mₑ": 6.0, "effective_density_of_valence_states_at_300_K_per_cm3": 3.7e+20, "distance_to_the_next_valence_band_of_its_spin_eV": 0.41}, "structure": {"cell": {"a": 7.703, "c": 7.561}, "sites": [["Tl", "3a", 0, 0, 0], ["Ir", "3b", 0, 0, 0.5], ["F", "18h", 0.1138, 0.8862, 0.6492]], "relaxed_in": "r²SCAN", "starting_structure": "a calculated one, made by putting other elements into a structure from the Materials Project or the Crystallography Open Database and relaxing it with the learned potential PET-OMat"}, "ground_state": {"method": "r²SCAN", "program": "dft", "energy_above_hull_meV_per_atom": 7, "magnetic_order": "antiferromagnetic"}, "notes_on_the_results": {"notes": ["The gap of these bands, 0.24 eV, is well under HSE06's, 1.60, so their edges may be other states than the real ones, or have other shapes.", "The magnetic cell is twice as large as the crystal's primitive cell. That folds the bands, so the next band can be the same one, brought from another wavevector.", "The remaining notes are on the crystal's structure and ground state.", "The crystal lies 7 meV per atom above another structure of this formula, one built by analogy with a form of KRhF₆, in space group R-3.", "In its magnetic order, a distortion strains the crystal by up to 1.6% and shifts atoms by up to 0.03 Å, which is averaged out in the structure that is given.", "Without a U, the gap in r²SCAN of a compound with moments on an open d shell can be several times too narrow."], "on_the_method": {"known_error": "We have no test on magnets or on bands as narrow as its electrons' and holes', whose masses depend strongly on the functional, and whose real carriers often hop as small polarons."}}, "run_times": {"this_property": ["r²SCAN single point with band energies, 5 runs (16 atoms, 250 k-points, spin-polarised): from 16 s (bands at 9 k-points) to 77 s (bands at 320 k-points) on 16 vCPUs (Intel Xeon), summing to 4.0 min.", "BoltzTraP2, band interpolation and Boltzmann transport (16 atoms, 8 bands, 321 irreducible k-points): 5 s on 4 vCPUs (AMD EPYC).", "Together these used 64 vCPU-minutes."]}}